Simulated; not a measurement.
{"formula": "NbPtGe", "space_group": "P-62m", "property": "magnetic ground state among collinear orders", "method": {"name": "r²SCAN", "program": "our DFT code", "known_error": "On metals with no moment on V to Ni or in an f shell in our tests, it told rightly whether a magnet has a net moment or is an antiferromagnet in 4 of 7, gave moments to 7 of 18 that have no magnetic order, and made weak magnets' moments several times too large. Its competing phases and elements may have used any of our builds. Put on one zero, their energies agreed within 0.13 meV per atom in nine of ten, but about one magnetic run in fifty ended in another state."}, "notes": ["The moments are spins alone, and a site's is that within a sphere whose radius is about 0.4 of its atom's shortest bond.", "The values with spin–orbit coupling rest on a further run, with no atom moved and the spins started along c. All the others leave it out.", "r²SCAN can give a metal moments that are too large, or that the real one lacks, and can choose the wrong order."], "caution": "Some of these results are doubtful; see the notes after them.", "structure": {"cell": {"a": 6.532, "c": 3.925}, "sites": [["Nb", "3f", 0.4112, 0, 0], ["Pt", "3g", 0.7404, 0, 0.5], ["Ge", "1a", 0, 0, 0], ["Ge", "2d", "1/3", "2/3", 0.5]], "relaxed_in": "r²SCAN", "starting_structure": "a calculated one from the Open Quantum Materials Database"}, "values": {"magnetic_order": "antiferromagnetic", "kind_of_order_is_decided_in_this_method": true, "net_moment_μB_per_formula_unit": 0.0, "site_moments_μB": {"Nb": [0.5, -0.5]}, "with_spin_orbit": {"sizes_of_spin_moments_μB": {"Nb": 0.48}}, "without_it_on_the_same_k_points": {"sizes_of_spin_moments_μB": {"Nb": 0.5}}, "list_of_orders": [{"order": "the ground state's order (spins opposed in 2/3 of the Nb–Nb pairs at 3.43 Å, all at 3.90 Å and none at 4.64 Å)", "energy_meV_per_magnetic_atom": -6.7}, {"order": "spins opposed in 2/3 of the Nb–Nb pairs at 3.43 Å, all at 3.90 Å and 2/3 at 4.64 Å", "energy_meV_per_magnetic_atom": -4.7}, {"order": "spins opposed in none of the Nb–Nb pairs at 3.43 Å, all at 3.90 Å and none at 4.64 Å", "energy_meV_per_magnetic_atom": -1.1}, {"order": "parallel spins (0.2 μB on Nb)", "energy_meV_per_magnetic_atom": 0}]}, "ground_state": {"method": "r²SCAN", "program": "our DFT code", "energy_above_hull_meV_per_atom": 41}, "repeats": [{"of": "relaxation and ground state", "report": ["VASP relaxed NbPtGe again in r²SCAN, from our DFT code's structure but with its own starting spins, with VASP's own PAW files and energies of the elements. Our DFT code's values are in brackets.", "It has space group P-62m, with a = 6.535 Å (6.532 Å), c = 3.923 Å (3.925 Å).", "Formation energy: −0.547 eV per atom (−0.542).", "Volume: 16.12 Å³ per atom (16.11).", "Gap: 0.00 eV (0.00).", "Net moment: 0.00 μB per formula unit (0.00).", "Largest site moment: 0.52 μB (0.52).", "Magnetism: antiferromagnetic, with no net moment. Spins are opposed in 2/3 of the Nb–Nb pairs at 3.42 Å and in all at 3.92 Å. The moments within atomic spheres, whose radii are about 0.4 of each atom's shortest bond and so grow with it, are Nb ±0.50 μB.", "This is the lowest state found from seven collinear starts. On the structure relaxed from parallel spins, rougher runs with fewer k-points give the states these energies in meV per Nb, by the share of Nb–Nb pairs that are opposed: this order (2/3 at 3.43 Å, all at 3.90 Å and none at 4.64 Å), −6.0; 2/3 at 3.43 Å, all at 3.90 Å and 2/3 at 4.64 Å, −4.4; parallel (0.2 μB on Nb), 0; no moments, +4.6. With each relaxed and with the full k-points, this state lies 9.5 meV per Nb below parallel spins. The list leaves out further states, from +5.7 up.", "This order shifts atoms by up to 0.01 Å, which is averaged out in the structure above."], "run_times": {"this_calculation": ["VASP, r²SCAN single point, 9 runs: from 2.3 min (9 atoms, 200 k-points, light settings) to 29 min (18 atoms, 100 k-points, spin-polarised, light settings) on 4 vCPUs, summing to 67 min.", "VASP, r²SCAN single point, 7 runs (spin-polarised): from 3.9 min (9 atoms, 360 k-points) to 96 min (18 atoms, 144 k-points, light settings) on 16 vCPUs, summing to 3.1 h.", "The learned potential PET-OMat, finite-difference Hessian to precondition DFT's relaxation, 3 runs: from 7 s (9 atoms) to 8 s (18 atoms) on 4 vCPUs (Intel Xeon), summing to 22 s.", "VASP, r²SCAN relaxation, 3 runs: from 3.0 min (9 atoms, 200 k-points, 3 steps) to 1.7 h (18 atoms, 72 k-points, spin-polarised, 7 steps) on 16 vCPUs, summing to 1.9 h.", "VASP, r²SCAN single point with band energies (18 atoms, 180 k-points, bands at 72 k-points, spin-polarised): 67 min on 32 vCPUs (AMD EPYC).", "Together these used 119 vCPU-hours."]}}], "notes_on_the_results": {"notes": ["By their coarse meshes of k-points, the list's energies can be several meV off.", "The crystal lies 41 meV per atom above another structure of this formula, one from the Materials Project in space group Pnma.", "Spins are opposed in 2/3 of the Nb–Nb pairs at 3.42 Å and in all at 3.93 Å.", "This is the lowest state found from seven collinear starts. The list's distances and energies, per Nb, are from rougher runs with fewer k-points, on the structure relaxed from parallel spins. With the two compared states relaxed and with the full k-points, this state lies 9.6 meV per Nb below parallel spins. The list leaves out the state without moments, which lies at +6.0.", "In its magnetic order, a distortion shifts atoms by up to 0.01 Å, which is averaged out in the structure that is given."]}}